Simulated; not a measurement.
{"formula": "RbKMnCl4", "space_group": "P2_1/m", "property": "orbital make-up of the electronic states", "method": {"name": "r²SCAN+U+rVV10 (U = 1.7 eV on Mn), with Löwdin's projections of the states", "program": "our DFT code", "known_error": "In our tests on eleven compounds of Cr to Ni, VASP's U, which acts on other orbitals than our DFT code's, gave the d states 1 to 9 points more of the valence edge, in one made the lowest empty state another band's, and moved the d states' centre up by up to 0.4 eV and the anion's p down by up to 0.6 in the five where those were compared, while another choice of orbitals often changes a share by 10 to 60% of itself."}, "notes": ["Our DFT code projects the states on free atoms' orbitals, made orthogonal by Löwdin's method, and our own script averages over energy, so counts and shares are approximate.", "A shell's centre is the mean energy of the middle 80% of its filled states, over all its element's atoms, and its marks are the means around their 10% and 90% points. Its count includes its share of the bonds, so a formally empty shell has one too.", "Energies are from the valence-band top, and states are counted down to −12 eV, or −17 for Rb 4p, K 3p and Cl 3p. A shell may have gaps between its marks, so its centre is a mean and needn't be a level. Weight in a distant band can pull a mark far out, and the centre too.", "The U lowers the filled states of the shell that it acts on and raises the empty ones, so these figures depend on its size.", "The shares of the highest filled and the lowest empty state are means over any states that are degenerate with them. Those within 0.3 eV can differ, since a flatter band nearby can outweigh that state.", "The rest of the states lies in shells that aren't named, such as most elements' outer s, or in no orbital, as between the atoms. At the lowest empty state it is so large that the named shells are a poor description. Most metals' empty p shells aren't projected on, so their neighbours' counts and shares take in part of that weight.", "These states are calculated without spin–orbit coupling, which would split Rb 4p.", "The remaining notes are on the crystal's structure and ground state.", "In our tests on five chlorides and bromides, the gap in r²SCAN with a U was up to 1.5 eV too narrow.", "r²SCAN+U+rVV10 can choose the wrong magnetic order, or give one to a crystal that really has none."], "caution": "The crystal's structure or ground state is in some doubt; see the notes after the results.", "structure": {"cell": {"a": 7.124, "b": 7.011, "c": 8.88, "beta": 108.69}, "sites": [["Rb", "2e", 0.2298, 0.25, 0.4343], ["K", "2e", 0.2824, 0.25, 0.9462], ["Mn", "2e", 0.7277, 0.25, 0.8067], ["Cl", "2e", 0.9197, 0.25, 0.0769], ["Cl", "2e", 0.9171, 0.25, 0.6333], ["Cl", "4f", 0.5005, 0.495, 0.2486]], "relaxed_in": "r²SCAN+U+rVV10 (U = 1.7 eV on Mn)", "starting_structure": "a calculated one from the Alexandria database"}, "values": {"filled_shells": {"Rb 4p": {"electrons_per_atom": 6.0, "centre_eV": -9.27, "lower_mark_eV": -9.3, "upper_mark_eV": -9.2}, "K 3p": {"electrons_per_atom": 6.0, "centre_eV": -12.02, "lower_mark_eV": -12.1, "upper_mark_eV": -12.0}, "Mn 3d": {"electrons_per_atom": 5.2, "centre_eV": -2.5, "lower_mark_eV": -3.7, "upper_mark_eV": -0.4}, "Cl 3p": {"electrons_per_atom": 5.7, "centre_eV": -1.93, "lower_mark_eV": -3.3, "upper_mark_eV": -0.8}}, "shares_within_0.3_eV_of_the_valence_band_top_percent": {"Cl 3p": 67, "Mn 3d": 31, "the rest": 2}, "shares_within_0.3_eV_of_the_conduction_band_bottom_percent": {"Mn 3d": 75, "Cl 3p": 4, "the rest": 21}, "shares_of_the_highest_filled_state_percent": {"Cl 3p": 70, "Mn 3d": 29, "the rest": 1}, "shares_of_the_lowest_empty_state_percent": {"Mn 3d": 12, "Cl 3p": 3, "the rest": 85}}, "ground_state": {"method": "r²SCAN+U+rVV10", "program": "our DFT code", "energy_above_hull_meV_per_atom": 47, "magnetic_order": "antiferromagnetic", "kind_of_order_is_decided_in_this_method": false}, "notes_on_the_results": {"notes": ["The highest energy at which Rb 4p holds most of the states is −9.20 eV, and the next band begins 5.45 eV above that. The highest energy at which K 3p holds most of the states is −11.95 eV, and the next band begins 2.60 eV above that.", "The remaining notes are on the crystal's structure and ground state.", "The magnetic order is undecided, since the lowest states are too close to rank with confidence.", "The gap depends on the order: in r²SCAN+U+rVV10 and on the same k-points, another state, with a net moment of 5.0 μB per formula unit, has a gap that is 0.16 eV narrower."]}, "run_times": {"this_property": ["Our DFT code, r²SCAN+U+rVV10 single point with density of states (14 atoms, 48 k-points, 504-point k-mesh for the density of states, spin-polarised): 3.4 min on 16 vCPUs (Intel Xeon)."]}}